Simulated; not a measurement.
{"formula": "CsPF6", "space_group": "R-3m", "property": "refractive index and optical absorption", "method": {"name": "r²SCAN by independent particles, moved to HSE06's gap, without excitons, local fields, phonons or spin–orbit coupling", "program": "dft", "known_error": "In our tests on 54 crystals with direct gaps over 1.2 eV, it missed the refractive index measured below the gap by 3% on average, while Abbe numbers were about a quarter too high, and absorption near the edge was often only half the measured."}, "notes": ["The onsets rest on HSE06's gap, which is too narrow in such halides, and leave out excitons, which lower a real edge and so take back part of that error. In our tests on five, that gap lay from 1.5 eV under the measured edge of absorption to 0.3 above it.", "The remaining notes are on the crystal's structure and ground state.", "The gap of a halide in r²SCAN is typically 25 to 35% too narrow, by our tests."], "values": {"refractive_index_at_long_wavelengths": 1.38, "electronic_permittivity": 1.92, "refractive_index_at_589_nm": 1.39, "birefringence_at_long_wavelengths": 0.0, "birefringence_at_589_nm": 0.0, "abbe_number": 120, "onset_of_direct_absorption_at_1_per_μm_eV": 10.8, "onset_above_band_gap_eV": 0.89, "onset_of_direct_absorption_at_10_per_μm_eV": 11.25, "direct_absorption_at_589_nm_per_μm": 0, "efficiency_of_an_ideal_solar_cell_0.5_μm_thick_by_direct_absorption_percent": 0.0}, "structure": {"cell": {"a": 5.619, "c": 14.787}, "sites": [["Cs", "3a", 0, 0, 0], ["P", "3b", 0, 0, 0.5], ["F", "18h", 0.1359, 0.8641, 0.4369]], "relaxed_in": "r²SCAN", "starting_structure": "a calculated one from the Materials Project"}, "ground_state": {"method": "r²SCAN", "program": "dft", "energy_above_hull_meV_per_atom": 0, "magnetic_order": "none"}, "notes_on_the_results": {"notes": ["Every transition is moved up by 1.39 eV, which makes the least direct gap 10.02 eV, as in HSE06. The band gap in HSE06 is 9.91 eV, and without phonons nothing is absorbed between the two.", "The transition across r²SCAN's least direct gap, at Γ, is forbidden or nearly so: its Kane energy 2|p|²/m is under 0.01 eV. The first transition at that point whose mean Kane energy is 1 eV or more lies 0.77 eV higher.", "Direct absorption that is under 1 per μm, but can still matter in a thick piece, begins at the least direct gap of 10.02 eV.", "Some polarisation reaches 1 per μm at 10.79 eV, and at 10.88 eV all of them do, a spread of 0.09 eV. By axis, it is first reached at 10.79 eV across c and 10.88 eV along c.", "Up to 17 eV, the mean ε₂, smoothed by 0.1 eV, has peaks of 1.5 at 12.9 eV and 3.2 at 16.5 eV."]}, "run_times": {"this_property": ["HSE06 single point with band energies (8 atoms, 50 k-points, bands at 2 k-points): 7 s on 16 vCPUs (AMD EPYC).", "r²SCAN single point with independent-particle optics (8 atoms, 5×5×5 k-mesh, 65 bands, k·p interpolation between the k-points): 29 s on 4 vCPUs (Intel Xeon).", "r²SCAN single point with independent-particle optics (8 atoms, 5×5×5 k-mesh, 1 k-point for the optics, 25 empty bands): 9 s on 4 vCPUs (Intel Xeon).", "Together these used 4.4 vCPU-minutes."]}}